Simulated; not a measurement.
{"material": "amorphous SiO₂/largely crystalline HfO₂ with an oxide layer of 50% Ge and 50% Tl", "family": "dipole layers between amorphous silica and largely crystalline hafnia", "design": {"dopant": "Tl", "codopant": "Ge", "share": 50}, "added_cations_1e14_per_cm2": {"Ge": 3.63, "Tl": 3.63}, "method": "Learned potentials made this structure. NEP89 quenched the two films, and PET-MAD relaxed them, and then, with every mass set to 25 u, melted the middle of the stack at 5000 K, held it at 3200 K for 4.5 ps, cooled it to 1400 K in 9 ps and then to 100 K, and relaxed it. r²SCAN at 500 eV (PAW, Γ point, dipole correction) then relaxed it for up to 12 steps, towards 0.12 eV/Å. Atoms tagged 0 stayed where the potentials put them, and those tagged 2 moved as one body. The undoped stacks' and crystalline oxides' values were calculated beforehand in the DFT code, with the same PAW files. A threshold shift is the vacuum step of a blank, which is the same stack with a layer of HfO₂, less this stack's.", "check_against_measurements": "This method missed its check: for six elements, differences between mean shifts were 0.32 V off, where 0.25 was allowed and predicting no change gives 0.44. That supports a large change's direction, and not its size. The other quantities are unchecked. No measured shift was compared for Ge. No measured shift was compared for Tl.", "limits": "There is no silicon channel, gate metal or fixed charge, and the layer was put at the interface by hand. The potentials have no explicit long-range electrostatics. PET-MAD's energies favour large dipoles more than r²SCAN's do, so it probably exaggerates differences between layers. The slab's free faces can set its gap. The melt's height is fixed by an assumed volume for each oxide, which the added thickness mostly repeats.", "note": "This is one small glass. Its step scatters from glass to glass by 0.6 to 1.2 V, depending on the layer, so only the mean of many is a prediction. A state's shares are as the DFT code divides it among the atoms, and another division would give other shares.", "zero_of_the_shifts": "The blank only adds HfO₂ to HfO₂, which should shift nothing, yet its vacuum step lies 0.26 ± 0.05 V from that of the stack with no layer, for an unknown cause. So the zero of these shifts is unsure by about that much, and those from the blank were mostly more negative than the measured ones.", "threshold_shift_of_all_cells_V": {"mean": -0.809, "standard_error": 0.084, "cells": 128, "mean_from_the_stack_with_no_layer": -0.544}, "r2SCAN": {"vacuum_step_hafnia_less_silica_eV": -1.687, "slab_gap_eV": 3.757, "highest_filled_state_shares": {"O": 0.64, "Si": 0.0, "Hf": 0.01, "Tl": 0.32, "Ge": 0.02}, "lowest_empty_state_shares": {"O": 0.39, "Si": 0.0, "Hf": 0.25, "Tl": 0.32, "Ge": 0.04}, "threshold_shift_V": 0.803, "largest_force_left_eV_per_angstrom": 0.06, "dopants": {"Ge": {"effective_coordination_number": 4.09, "oxygen_bond_angstrom": 1.781, "share_of_its_oxygens_on_Si": 0.0, "share_of_its_oxygens_on_Hf": 0.88}, "Tl": {"effective_coordination_number": 3.65, "oxygen_bond_angstrom": 2.76, "share_of_its_oxygens_on_Si": 0.27, "share_of_its_oxygens_on_Hf": 0.67}}, "Si_O_Si_bridges": 48, "oxygens_on_one_Si": 1, "O_O_bonds": 0}, "structure_from_the_learned_potentials": {"cell_angstrom": [10.5, 10.5, 29.0], "elements": "O Si O O O O Si O O O Si O O Si O O Si Si Si O O Si O O O Si Si O Si O O O Si O O Si Si O O Si O Si O Si O O O O Si Si O O Si O O Si O O Si O O O O O O O Si O O O Si O O O Hf O O O O O Hf O O Hf O O Hf O O O Hf O O O Hf O O O Hf O Hf O O O O O O O O O O O Hf O O Hf Hf Hf O O Hf O O Hf Hf Hf Hf Hf Hf Hf O O O Hf Hf Hf O O O O O O Hf O O Tl O Ge Ge O O O Ge O O Ge O Tl Tl Tl O O", "tags": "010010001011001101110100101100110100100110001000000100100001011101101111112212221112112212212112212111222112122222112122222121222111111121111212111111111111111111", "positions_angstrom": [[7.891, 5.193, 6.334], [9.349, 1.817, 10.387], [6.822, 0.282, 8.063], [1.609, 0.13, 8.014], [1.871, 1.554, 10.295], [0.536, 1.276, 5.892], [8.693, 3.921, 6.998], [8.406, 7.182, 8.035], [3.501, 9.085, 11.965], [0.491, 7.145, 7.927], [8.851, 4.698, 10.099], [7.821, 1.726, 9.883], [2.058, 3.404, 5.384], [9.74, 7.282, 8.974], [9.717, 6.097, 10.12], [7.098, 8.961, 9.925], [4.563, 2.6, 8.272], [2.389, 8.041, 11.38], [3.359, 5.155, 11.939], [7.352, 5.027, 10.601], [5.439, 8.671, 7.767], [9.98, 9.388, 11.179], [3.94, 5.146, 5.245], [1.858, 6.798, 5.654], [3.505, 4.998, 13.701], [4.308, 0.776, 5.944], [6.064, 5.988, 10.909], [0.922, 8.797, 11.683], [6.03, 9.64, 8.917], [7.02, 7.79, 5.861], [6.046, 9.809, 12.18], [3.972, 1.149, 11.899], [7.302, 1.797, 8.33], [9.832, 8.741, 9.693], [4.41, 7.724, 5.499], [0.564, 7.515, 6.331], [7.115, 8.734, 11.532], [9.622, 7.086, 5.703], [4.414, 2.258, 5.195], [3.164, 2.264, 11.004], [9.825, 0.546, 11.321], [1.221, 1.483, 8.816], [6.127, 2.892, 8.37], [3.434, 6.524, 5.981], [5.033, 5.188, 11.835], [3.928, 3.719, 7.318], [5.436, 10.142, 5.586], [4.317, 1.161, 7.535], [8.194, 6.815, 6.455], [3.628, 3.622, 5.729], [8.135, 2.38, 7.046], [8.209, 0.488, 18.487], [0.884, 2.815, 6.313], [3.536, 6.479, 7.591], [10.133, 1.547, 9.011], [1.424, 10.497, 6.392], [8.848, 4.271, 8.559], [2.868, 0.084, 5.656], [5.616, 8.594, 6.15], [9.496, 3.388, 10.914], [0.703, 9.109, 6.074], [6.662, 7.217, 11.813], [2.762, 3.539, 11.897], [4.846, 10.192, 9.889], [10.112, 3.799, 6.225], [4.086, 2.672, 9.775], [3.645, 6.491, 9.235], [1.507, 2.741, 7.829], [5.271, 6.588, 9.616], [8.658, 8.926, 12.053], [4.582, 10.187, 11.5], [2.799, 7.807, 9.81], [6.953, 6.943, 17.674], [4.78, 0.753, 18.229], [10.103, 0.618, 22.276], [8.355, 10.002, 21.989], [0.651, 3.431, 17.848], [6.603, 9.68, 23.8], [8.354, 7.279, 21.797], [8.35, 2.029, 21.789], [2.989, 4.992, 18.086], [5.277, 7.331, 15.234], [10.019, 3.455, 20.011], [4.852, 8.533, 23.378], [10.122, 0.934, 20.064], [4.794, 8.527, 18.03], [1.351, 8.534, 23.381], [1.351, 4.756, 21.991], [3.21, 6.628, 16.556], [4.852, 10.003, 21.986], [8.352, 3.28, 23.375], [6.433, 3.317, 19.261], [8.353, 4.754, 21.989], [1.139, 5.911, 18.317], [8.378, 7.361, 19.555], [3.103, 1.987, 23.745], [3.107, 7.239, 23.754], [10.127, 6.135, 20.214], [6.602, 5.868, 22.28], [3.072, 0.926, 20.173], [10.149, 10.116, 18.399], [9.95, 0.885, 16.616], [4.85, 4.755, 21.99], [6.599, 7.24, 23.748], [6.601, 1.988, 23.743], [3.244, 9.546, 16.303], [6.683, 8.627, 19.784], [4.848, 7.28, 21.794], [3.108, 6.142, 20.065], [4.85, 2.029, 21.789], [10.098, 1.986, 23.748], [1.352, 10.004, 21.988], [3.102, 0.618, 22.274], [1.349, 7.282, 21.799], [3.086, 8.652, 19.852], [8.227, 2.146, 19.626], [8.354, 8.532, 23.38], [4.484, 5.37, 15.326], [3.101, 9.68, 23.801], [1.348, 2.031, 21.791], [4.851, 3.28, 23.375], [10.104, 9.679, 23.804], [10.099, 7.237, 23.757], [1.334, 7.548, 19.701], [10.102, 5.87, 22.283], [1.326, 2.199, 19.664], [1.35, 3.282, 23.377], [6.604, 0.617, 22.273], [3.101, 5.87, 22.282], [6.43, 10.049, 18.426], [8.43, 3.075, 17.73], [8.814, 5.579, 18.238], [6.495, 0.942, 20.178], [6.867, 4.85, 17.87], [4.968, 7.184, 19.655], [4.778, 2.151, 19.714], [6.601, 4.428, 23.803], [6.706, 6.083, 20.142], [1.266, 8.801, 18.04], [3.086, 3.345, 19.319], [3.45, 4.041, 16.438], [10.101, 4.427, 23.805], [3.004, 9.992, 18.355], [3.1, 4.428, 23.805], [6.293, 4.642, 16.0], [8.394, 5.157, 14.116], [10.057, 8.652, 19.949], [4.222, 8.123, 16.347], [7.746, 7.993, 16.487], [6.82, 9.519, 16.474], [8.923, 8.503, 17.784], [1.448, 0.811, 18.251], [10.269, 4.83, 18.886], [2.498, 6.63, 12.174], [8.647, 7.502, 15.14], [9.862, 2.644, 16.71], [9.956, 3.442, 15.213], [0.803, 7.804, 15.468], [2.015, 2.779, 14.531], [8.244, 0.368, 14.684], [4.913, 5.535, 18.354], [3.121, 5.283, 10.168]]}, "structure_after_r2SCAN": {"cell_angstrom": [10.5, 10.5, 29.0], "elements": "O Si O O O O Si O O O Si O O Si O O Si Si Si O O Si O O O Si Si O Si O O O Si O O Si Si O O Si O Si O Si O O O O Si Si O O Si O O Si O O Si O O O O O O O Si O O O Si O O O Hf O O O O O Hf O O Hf O O Hf O O O Hf O O O Hf O O O Hf O Hf O O O O O O O O O O O Hf O O Hf Hf Hf O O Hf O O Hf Hf Hf Hf Hf Hf Hf O O O Hf Hf Hf O O O O O O Hf O O Tl O Ge Ge O O O Ge O O Ge O Tl Tl Tl O O", "tags": "010010001011001101110100101100110100100110001000000100100001011101101111112212221112112212212112212111222112122222112122222121222111111121111212111111111111111111", "positions_angstrom": [[7.891, 5.193, 6.334], [9.333, 1.832, 10.391], [6.822, 0.282, 8.063], [1.609, 0.13, 8.014], [1.882, 1.505, 10.289], [0.536, 1.276, 5.892], [8.693, 3.921, 6.998], [8.406, 7.182, 8.035], [3.492, 9.084, 11.94], [0.491, 7.145, 7.927], [8.82, 4.708, 10.097], [7.81, 1.734, 9.882], [2.058, 3.404, 5.384], [9.74, 7.282, 8.974], [9.692, 6.104, 10.124], [7.086, 8.951, 9.928], [4.563, 2.6, 8.272], [2.357, 8.076, 11.336], [3.258, 5.16, 11.853], [7.308, 5.031, 10.587], [5.439, 8.671, 7.767], [9.954, 9.398, 11.164], [3.94, 5.146, 5.245], [1.858, 6.798, 5.654], [3.263, 5.006, 13.602], [4.308, 0.776, 5.944], [6.009, 5.981, 10.902], [0.908, 8.84, 11.653], [6.03, 9.64, 8.917], [7.02, 7.79, 5.861], [6.037, 9.808, 12.178], [3.986, 1.153, 11.898], [7.302, 1.797, 8.33], [9.814, 8.748, 9.679], [4.41, 7.724, 5.499], [0.564, 7.515, 6.331], [7.1, 8.719, 11.53], [9.622, 7.086, 5.703], [4.414, 2.258, 5.195], [3.156, 2.245, 10.99], [9.784, 0.549, 11.315], [1.221, 1.483, 8.816], [6.127, 2.892, 8.37], [3.434, 6.524, 5.981], [4.945, 5.199, 11.817], [3.928, 3.719, 7.318], [5.436, 10.142, 5.586], [4.317, 1.161, 7.535], [8.194, 6.815, 6.455], [3.628, 3.622, 5.729], [8.135, 2.38, 7.046], [7.44, 0.689, 18.33], [0.884, 2.815, 6.313], [3.536, 6.479, 7.591], [10.134, 1.569, 9.023], [1.424, 10.497, 6.392], [8.848, 4.271, 8.559], [2.868, 0.084, 5.656], [5.616, 8.594, 6.15], [9.462, 3.402, 10.923], [0.703, 9.109, 6.074], [6.607, 7.213, 11.805], [2.693, 3.536, 11.814], [4.843, 10.192, 9.884], [10.112, 3.799, 6.225], [4.086, 2.667, 9.773], [3.614, 6.515, 9.216], [1.507, 2.741, 7.829], [5.231, 6.59, 9.611], [8.645, 8.9, 12.04], [4.574, 10.186, 11.489], [2.782, 7.843, 9.771], [6.195, 7.194, 17.562], [4.009, 0.994, 18.048], [9.333, 0.861, 22.095], [7.586, 10.245, 21.808], [-0.096, 3.663, 17.708], [5.834, 9.923, 23.62], [7.584, 7.521, 21.616], [7.581, 2.271, 21.609], [2.22, 5.224, 17.933], [4.596, 7.548, 15.164], [9.273, 3.702, 19.878], [4.083, 8.775, 23.197], [9.358, 1.172, 19.867], [4.028, 8.762, 17.854], [0.582, 8.777, 23.201], [0.582, 4.998, 21.811], [2.452, 6.85, 16.404], [4.082, 10.246, 21.806], [7.582, 3.522, 23.195], [5.672, 3.538, 19.136], [7.584, 4.996, 21.808], [0.375, 6.148, 18.149], [7.623, 7.618, 19.364], [2.334, 2.23, 23.564], [2.338, 7.481, 23.573], [9.365, 6.382, 20.043], [5.833, 6.11, 22.1], [2.308, 1.156, 19.996], [9.383, 10.352, 18.191], [9.183, 1.134, 16.461], [4.081, 4.998, 21.809], [5.83, 7.482, 23.568], [5.832, 2.23, 23.562], [2.494, 9.783, 16.106], [5.916, 8.863, 19.622], [4.079, 7.522, 21.613], [2.344, 6.381, 19.882], [4.081, 2.271, 21.608], [9.329, 2.229, 23.567], [0.582, 10.246, 21.808], [2.332, 0.861, 22.094], [0.58, 7.524, 21.618], [2.328, 8.891, 19.662], [7.474, 2.348, 19.458], [7.584, 8.774, 23.199], [3.89, 5.554, 15.31], [2.332, 9.923, 23.621], [0.579, 2.274, 21.611], [4.081, 3.522, 23.194], [9.334, 9.921, 23.624], [9.33, 7.479, 23.577], [0.571, 7.795, 19.522], [9.332, 6.112, 22.102], [0.569, 2.43, 19.488], [0.581, 3.524, 23.197], [5.835, 0.859, 22.093], [2.332, 6.112, 22.101], [5.649, 10.279, 18.256], [7.696, 3.294, 17.599], [8.079, 5.815, 18.067], [5.717, 1.164, 19.998], [6.15, 5.084, 17.819], [4.211, 7.423, 19.464], [4.006, 2.38, 19.537], [5.832, 4.67, 23.622], [5.949, 6.301, 19.95], [0.501, 9.028, 17.855], [2.325, 3.583, 19.168], [2.712, 4.246, 16.308], [9.332, 4.67, 23.624], [2.235, 10.223, 18.154], [2.331, 4.67, 23.624], [5.655, 4.821, 15.94], [7.583, 5.273, 13.991], [9.29, 8.896, 19.762], [3.438, 8.341, 16.174], [6.932, 8.216, 16.306], [6.061, 9.772, 16.313], [8.176, 8.719, 17.568], [0.691, 1.047, 18.07], [9.519, 5.06, 18.738], [2.414, 6.646, 12.082], [7.794, 7.688, 14.951], [9.129, 2.89, 16.554], [9.27, 3.71, 15.082], [-0.1, 7.831, 15.404], [1.454, 2.995, 14.368], [7.378, 0.672, 14.531], [4.152, 5.769, 18.162], [3.06, 5.29, 10.106]]}, "run_times": ["melt and quench of 2 cells with the learned potential PET-MAD, 64 runs (162 atoms): 2,270 to 5,699 s each on 4 vCPUs (AMD EPYC, Intel Xeon).", "r²SCAN relaxation, 128 runs (162 atoms): 89 to 699 s each on 16 vCPUs (AMD EPYC, Intel Xeon).", "HSE06 single point, 4 runs (162 atoms): 408 to 1,136 s each on 16 vCPUs (AMD EPYC, Intel Xeon)."]}